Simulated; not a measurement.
{"film": "amorphous In–Ga–Zn oxide (In:Ga:Zn = 2:2:1)", "defect": "one added H", "series": "Added H atoms in amorphous In–Ga–Zn oxide (In:Ga:Zn = 2:2:1), from site to site", "method": "Plane-wave PAW DFT in our DFT code, at the one k-point (¼, ¼, ¼) and at the film's own fixed lattice. r²SCAN found the structures, with the middle of a smooth cutoff at 330 eV in the searches and then at 540 eV. HSE06, DD-PBE0 and HISS are single points at those structures, at 510 eV. DD-PBE0 has 1/ε∞ = 0.278 of exact exchange, by the film's calculated ε∞, and HISS is a double range-separated hybrid. An even number of electrons was relaxed without spin, and then tested for a lower magnetic state in r²SCAN, but in the hybrids only at saddles with a narrow gap. \"HSE06, relaxed\" is no single point, but has each structure converged again in HSE06. At each charge DFT relaxed starting structures about the site, and for a full shell that stayed there a learned potential proposed more. The lowest form at the site was taken, which needn't be the lowest in the cell. Where hops were searched, it then settled, step by step, into any lower minimum that it reaches with its electrons kept, either over less than 0.2 eV or, if that minimum is no hop away, by a way no higher than its lowest hop. Values are for the settled form unless they say otherwise. H was searched throughout one sphere, of radius 3.5 Å about an O, so its forms lie at different places. At +1 it's a hydroxyl. At −1 it was searched as H⁻ on metal, and separately as a hydroxyl beside two electrons that metals trap within 4.2 Å of the H, and a level takes the lower of those in each method unless it says otherwise. That second search mostly began by drawing two metals together as the O between them made way. It had no learned potential, hops or settling, so how fast its form arises is unknown, and charge 0 wasn't started from it. A hop moves an O or H by over 1.5 Å to another site, or changes what an H is bonded to. It keeps any trapped electrons at every minimum and saddle on its way, and in r²SCAN has a barrier back of at least 0.15 eV. Its barrier is r²SCAN's highest saddle over the start, with no zero-point energy or correction for images. Where it has several, those within 0.1 eV of that one were tested too, and some lower ones, as where its prefactor is large. Its rate adds the waiting time over any of them that lengthens the wait by a quarter or more in some method. An untested one may still be the slowest. A rate is along that one way, and counts no time in any minimum but the start. A hop's end may fall further. A single hop may be undone, so these aren't the activation energies of diffusion. Climbing-image nudged elastic bands (NEBs) ran towards the likeliest neighbouring minima. A saddle was sought at each hump, and any that converged was relaxed down both sides, until saddles, or NEBs with no hump, joined the two ends, or a few rounds had run. The lowest hops found are given, with each sort of end in turn. Rates are from harmonic transition-state theory with quantum modes and no thermal expansion, times Skodje and Truhlar's tunnelling factor for a parabolic barrier. A prefactor is one saddle's rate divided by exp(−barrier/kT), so it includes the zero-point energy, which the barrier leaves out. Every method's rate has r²SCAN's prefactor, in which any other mode within 15 cm⁻¹ of zero counts as 15. The modes are the whole cell's, at the lower cutoff. Structures and charges are r²SCAN's. In, Ga and Zn count as bonded to O within 2.65, 2.35 and 2.5 Å, and to H within 2.45, 2.2 and 2.25. A bond to O is broken or made if it passes that by 0.15 Å on both sides. Coordinates are in Å from the O, the vacant site, the H or the middle of two H.", "film's_making": "The film is modelled by 8 cubic, periodic and stoichiometric cells of 168 atoms, with no surface and no hydrogen of their own. A learned potential cooled each from a melt, at 10 K/ps from 1,900 to 700 K, at no pressure. r²SCAN relaxed the cells to zero pressure, though a cube keeps a shear stress of about 1 GPa, and aged them: it put a vacancy (neutral, and +2) or a proton at each O, or a hydride beside each metal atom, relaxed, undid that and relaxed again, and kept any form that was over 0.04 eV lower with no O–O or metal–metal bond. A wider search can still find lower ones. A sputtered or ALD film isn't made so, and its structure may differ.", "known_errors": "At 34 sites r²SCAN's search was repeated with twice the effort and another seed. Of their 50 lowest barriers, 37 stayed within 0.05 eV. The rest moved by a median of 24%, and three several-fold, mostly as the defect began in another form. At the full cutoff and with opposite finite differences, 12 hops' r²SCAN prefactors moved by 0.08 of a decade (root mean square; 20%), but the harmonic approximation itself wasn't tested. Converged again in cells eight times as large, in r²SCAN at the lower cutoff, 61 barriers moved by 0.10 eV (root mean square; 12% of their mean), and most where the defect rearranges the film widely. Nine more had saddles whose filled level lay over r²SCAN's conduction edge or within 0.3 eV of it, and at least four of those ionised. Even with their electrons kept at the defect, the nine fell by 25% on average (17% in HSE06 at those structures), and two by over 75%. At the same structures, 31 r²SCAN barriers differed in VASP by 0.05 eV (root mean square; 6%). Against the RPA at the same structures, 36 barriers of defects with H were on average 12% lower in r²SCAN, and 7 to 8% in HSE06 and DD-PBE0, while HISS's scattered by 12%. For 24 of bare vacancies, the root mean square difference was 5% in HSE06 and DD-PBE0, 10% in r²SCAN and 14% in HISS. ", "lab_check": "We found no measurement of single hops in a film, or of H⁻'s, so only H⁺'s long-range diffusion was tested. For H⁺ in crystalline In₂O₃, HSE06's diffusivity at 450 °C was 6 times the measured one, within our bar of 30 times, but its activation energy was 44% (0.21 eV) too high, which misses our bar of 25%. In amorphous InGaZnO₄, HSE06's diffusivity (a geometric mean of eight cells) was off from four measured ones by a factor of 12 (from the logarithms' root mean square), within the bar of 30, being about 12 times too low at 100 °C and 19 times too high at 400. Its activation energy was 54% (0.44 eV) over the slope through those four, which misses the bar of 25%, and the other methods' were 46 to 68% over. The search was widened after the first comparison, in which HSE06 had a factor of 14 and 61%. The four are from one study, by way of a later paper's figure, of films rich in H whose ratio we took to be 1:1:1, and don't lie on one line: deuterium's slope up to 200 °C is 0.89 eV, and H's from 300 °C is 1.29. In crystalline ZnO, where we set no bar as measured slopes disagree, HSE06's diffusivity at 300 °C was about 85 times two measured ones, which traps may lower. Models of films' anneals and transistors' drift that were built on like calculations have missed their tests against measurements.", "cell": {"atoms": "In28 Ga28 Zn14 O98", "side_Å": 12.84, "film's_density_g/cm³": 5.88}, "site": "cell 3, site 160, an O that was chosen at random, apart from its cell's others", "charges": [{"charge": "+1", "start": {"hydrogen_is": "a hydroxyl", "hydrogen": [{"nearest_O_Å": 0.996, "next_O_Å": 1.67, "between_those_O_Å": 2.67, "nearest_O's_metals": "Ga at 1.86 Å (4 O), Ga at 1.92 Å (6 O)", "Bader_charge_e": 0.62}]}, "search": "17 relaxations at neighbouring places, 27 NEBs and 31 saddles", "hops": [{"hop": "the proton moves to another O", "saddles_on_the_way": 2, "H_moves_Å": [3.38], "film's_change": {"furthest_move": "O by 0.81 Å", "move_over_0.5_Å": "1 O", "bonds_broken": "1 Ga–O"}, "saddle": {"its_unstable_mode_moves_most": "H", "hydrogen": [{"nearest_O_Å": 1.097, "next_O_Å": 1.38, "between_those_O_Å": 2.39, "nearest_O's_metals": "Ga at 1.88 Å (4 O), Ga at 1.92 Å (5 O)", "Bader_charge_e": 0.61}], "atoms_within_3.5_Å_of_the_moving_H_xyz": "H 0.00 0.00 0.00; O 0.36 0.09 1.03; O 0.16 0.28 -1.34; Ga 1.84 0.82 0.05; Ga -1.07 1.07 1.75; Zn -1.42 1.33 -1.52; Ga 0.59 -2.35 0.75; O -0.58 -2.45 -0.70; O -1.31 2.25 0.30; O 2.28 -1.56 0.43; O -2.49 -0.03 1.50; In 0.01 -1.41 -2.55; O 1.66 2.57 -0.54; O -0.57 -2.46 2.16; O 3.05 0.45 -1.36", "imaginary_wavenumber_cm⁻¹": 247}, "end": {"hydrogen_is": "a hydroxyl", "hydrogen": [{"nearest_O_Å": 0.979, "next_O_Å": 1.78, "between_those_O_Å": 2.64, "nearest_O's_metals": "Zn at 1.94 Å (3 O), In at 2.13 Å (6 O)", "Bader_charge_e": 0.59}]}, "end_over_the_start_eV": {"r²SCAN": 0.25, "HSE06": 0.19, "DD-PBE0": 0.18, "HISS": 0.14, "HSE06, relaxed": 0.18}, "barrier_eV": {"r²SCAN": 0.74, "HSE06": 0.7, "DD-PBE0": 0.7, "HISS": 0.72, "HSE06, relaxed": 0.69}, "barrier's_range_across_methods": {"eV": 0.05, "percent_of_their_mean": 7}, "zero-point_change_eV": -0.07, "rates": {"100 °C": {"prefactor_THz": 80.0, "log10_of_the_rate_per_second": {"r²SCAN": 3.9, "HSE06": 4.5, "DD-PBE0": 4.4, "HISS": 4.2, "HSE06, relaxed": 4.6}, "range_in_decades": 0.6, "H's_rate_over_D's": 2.0}, "250 °C": {"prefactor_THz": 45.0, "log10_of_the_rate_per_second": {"r²SCAN": 6.5, "HSE06": 6.9, "DD-PBE0": 6.9, "HISS": 6.7, "HSE06, relaxed": 7.0}, "range_in_decades": 0.4, "H's_rate_over_D's": 1.7}, "400 °C": {"prefactor_THz": 33.0, "log10_of_the_rate_per_second": {"r²SCAN": 8.0, "HSE06": 8.3, "DD-PBE0": 8.3, "HISS": 8.1, "HSE06, relaxed": 8.3}, "range_in_decades": 0.3, "H's_rate_over_D's": 1.5}}}, {"hop": "the proton moves to another O", "saddles_on_the_way": 2, "at_the_highest": "H turns on its O", "H_moves_Å": [4.56], "film's_change": {"furthest_move": "O by 0.77 Å", "move_over_0.5_Å": "2 O and 1 In", "bonds_broken": "1 In–O", "bonds_made": "1 In–O, 1 Ga–O and 1 Zn–O"}, "saddle": {"its_unstable_mode_moves_most": "H", "hydrogen": [{"nearest_O_Å": 0.976, "next_O_Å": 2.09, "between_those_O_Å": 2.93, "nearest_O's_metals": "Ga at 1.88 Å (5 O), In at 2.20 Å (6 O)", "Bader_charge_e": 0.58}], "atoms_within_3.5_Å_of_the_moving_H_xyz": "H 0.00 0.00 0.00; O -0.89 0.03 -0.40; O 1.43 1.15 1.00; Ga -0.35 0.37 -2.16; In -1.59 0.04 1.69; O -0.05 -1.34 1.96; O 0.29 -1.57 -2.28; O -0.44 2.38 -1.66; In 2.50 1.36 -0.75; O 1.46 0.77 -2.44; In 2.00 -0.53 2.10; O 2.87 -0.81 -0.42; O -1.00 1.93 2.33; Ga 2.10 -1.66 -1.91; O -3.17 -1.16 0.73; Zn -2.55 -2.24 -0.82", "imaginary_wavenumber_cm⁻¹": 410}, "end": {"hydrogen_is": "a hydroxyl", "hydrogen": [{"nearest_O_Å": 0.977, "next_O_Å": 2.11, "between_those_O_Å": 2.63, "nearest_O's_metals": "Ga at 1.88 Å (5 O), In at 2.20 Å (6 O)", "Bader_charge_e": 0.6}]}, "end_over_the_start_eV": {"r²SCAN": 0.57, "HSE06": 0.49, "DD-PBE0": 0.48, "HISS": 0.44, "HSE06, relaxed": 0.48}, "barrier_eV": {"r²SCAN": 0.9, "HSE06": 0.81, "DD-PBE0": 0.8, "HISS": 0.77, "HSE06, relaxed": 0.8}, "barrier's_range_across_methods": {"eV": 0.13, "percent_of_their_mean": 16}, "zero-point_change_eV": -0.01, "rates": {"100 °C": {"prefactor_THz": 15.0, "log10_of_the_rate_per_second": {"r²SCAN": 1.0, "HSE06": 2.3, "DD-PBE0": 2.4, "HISS": 2.8, "HSE06, relaxed": 2.4}, "range_in_decades": 1.8, "H's_rate_over_D's": 1.4}, "250 °C": {"prefactor_THz": 16.0, "log10_of_the_rate_per_second": {"r²SCAN": 4.6, "HSE06": 5.4, "DD-PBE0": 5.5, "HISS": 5.8, "HSE06, relaxed": 5.5}, "range_in_decades": 1.3, "H's_rate_over_D's": 1.3}, "400 °C": {"prefactor_THz": 17.0, "log10_of_the_rate_per_second": {"r²SCAN": 6.5, "HSE06": 7.2, "DD-PBE0": 7.3, "HISS": 7.5, "HSE06, relaxed": 7.2}, "range_in_decades": 1.0, "H's_rate_over_D's": 1.3}}}, {"hop": "the proton moves to another O", "saddles_on_the_way": 1, "H_moves_Å": [2.09], "film's_change": {"furthest_move": "O by 0.72 Å", "move_over_0.5_Å": "2 O", "bonds_made": "1 Ga–O"}, "saddle": {"its_unstable_mode_moves_most": "H", "hydrogen": [{"nearest_O_Å": 1.237, "next_O_Å": 1.28, "between_those_O_Å": 2.51, "nearest_O's_metals": "Ga at 2.05 Å (5 O), In at 2.14 Å (5 O), In at 2.22 Å (6 O)", "Bader_charge_e": 0.61}], "atoms_within_3.5_Å_of_the_moving_H_xyz": "H 0.00 0.00 0.00; O -0.26 -0.23 1.19; O 0.11 0.34 -1.23; Ga -1.51 1.20 -1.25; In 1.57 0.62 1.89; O -1.67 1.97 0.43; Ga -2.00 0.70 1.76; O 2.32 -1.08 1.01; O -1.03 -2.45 -0.90; In -0.94 -2.35 1.25; O 1.59 2.30 0.71; Ga 1.20 0.73 -2.82; Ga 0.14 -2.32 -2.27; O -2.76 -1.03 1.39; O -2.91 0.06 -1.48; Zn -0.09 3.18 0.85; O 1.73 -1.37 -2.53; In 3.09 -1.03 -0.89; O 2.88 1.05 -1.64", "imaginary_wavenumber_cm⁻¹": 1169}, "end": {"hydrogen_is": "a hydroxyl", "hydrogen": [{"nearest_O_Å": 0.978, "next_O_Å": 2.31, "between_those_O_Å": 3.29, "nearest_O's_metals": "Ga at 2.09 Å (5 O), In at 2.20 Å (5 O), In at 2.26 Å (6 O)", "Bader_charge_e": 0.58}]}, "end_over_the_start_eV": {"r²SCAN": 0.63, "HSE06": 0.62, "DD-PBE0": 0.61, "HISS": 0.62, "HSE06, relaxed": 0.61}, "barrier_eV": {"r²SCAN": 1.01, "HSE06": 1.1, "DD-PBE0": 1.12, "HISS": 1.25, "HSE06, relaxed": 1.1}, "barrier's_range_across_methods": {"eV": 0.24, "percent_of_their_mean": 21}, "zero-point_change_eV": -0.15, "rates": {"100 °C": {"prefactor_THz": 1700.0, "log10_of_the_rate_per_second": {"r²SCAN": 1.6, "HSE06": 0.4, "DD-PBE0": 0.0, "HISS": -1.6, "HSE06, relaxed": 0.4}, "range_in_decades": 3.2, "H's_rate_over_D's": 6.0}, "250 °C": {"prefactor_THz": 340.0, "log10_of_the_rate_per_second": {"r²SCAN": 4.8, "HSE06": 4.0, "DD-PBE0": 3.7, "HISS": 2.5, "HSE06, relaxed": 3.9}, "range_in_decades": 2.3, "H's_rate_over_D's": 3.3}, "400 °C": {"prefactor_THz": 160.0, "log10_of_the_rate_per_second": {"r²SCAN": 6.6, "HSE06": 6.0, "DD-PBE0": 5.8, "HISS": 4.9, "HSE06, relaxed": 6.0}, "range_in_decades": 1.8, "H's_rate_over_D's": 2.5}}}]}, {"charge": "−1", "start": {"hydrogen_is": "H on metal", "hydrogen": [{"nearest_O_Å": 2.443, "its_metals": "Ga at 1.78 Å (5 O), In at 2.02 Å (5 O)", "Bader_charge_e": -0.51}]}, "search": "22 relaxations at neighbouring places, 17 NEBs and 16 saddles", "ionising": "It can give electrons to the conduction band, as it becomes a hydroxyl. In r²SCAN the lowest such way found has its top 0.77 eV over the start. That is only an upper bound, and has no rate, since the band lies well over its true edge at this k-point.", "hops": [{"hop": "H moves among the metals", "saddles_on_the_way": 1, "H_moves_Å": [3.36], "film's_change": {"furthest_move": "O by 1.33 Å", "move_over_0.5_Å": "2 O", "bonds_made": "1 In–O"}, "saddle": {"its_unstable_mode_moves_most": "O", "hydrogen": [{"nearest_O_Å": 2.285, "its_metals": "In at 1.86 Å (5 O), In at 1.96 Å (5 O)", "Bader_charge_e": -0.4}], "moving_O's_metals": "In at 1.96 Å (5 O), In at 2.07 Å (5 O), In at 2.10 Å (5 O)", "atoms_within_3.5_Å_of_the_moving_O_xyz": "O 0.00 0.00 0.00; In 0.19 -1.79 0.78; In 0.50 0.29 -1.99; In -0.94 1.83 0.43; H -0.80 1.52 -1.51; O 0.62 1.28 2.14; O 1.03 -1.89 -1.80; Ga 2.32 0.67 1.67; O -2.75 0.82 0.72; O 2.17 -1.12 1.73; O 2.54 0.62 -1.73; O -1.88 -2.50 0.45; O -0.34 -1.88 2.92; In -3.33 -1.06 0.02", "imaginary_wavenumber_cm⁻¹": 101}, "end": {"hydrogen_is": "H on metal", "hydrogen": [{"nearest_O_Å": 2.458, "its_metals": "In at 1.94 Å (5 O), In at 1.95 Å (5 O)", "Bader_charge_e": -0.47}]}, "end_over_the_start_eV": {"r²SCAN": -0.29, "HSE06": -0.28, "DD-PBE0": -0.27, "HISS": -0.24, "HSE06, relaxed": -0.28}, "barrier_eV": {"r²SCAN": 0.49, "HSE06": 0.4, "DD-PBE0": 0.39, "HISS": 0.34, "HSE06, relaxed": 0.4}, "barrier's_range_across_methods": {"eV": 0.15, "percent_of_their_mean": 38}, "zero-point_change_eV": 0.03, "rates": {"100 °C": {"prefactor_THz": 0.89, "log10_of_the_rate_per_second": {"r²SCAN": 5.3, "HSE06": 6.6, "DD-PBE0": 6.7, "HISS": 7.4, "HSE06, relaxed": 6.6}, "range_in_decades": 2.1, "H's_rate_over_D's": 1.0}, "250 °C": {"prefactor_THz": 1.1, "log10_of_the_rate_per_second": {"r²SCAN": 7.3, "HSE06": 8.2, "DD-PBE0": 8.3, "HISS": 8.8, "HSE06, relaxed": 8.2}, "range_in_decades": 1.5, "H's_rate_over_D's": 1.0}, "400 °C": {"prefactor_THz": 1.2, "log10_of_the_rate_per_second": {"r²SCAN": 8.4, "HSE06": 9.1, "DD-PBE0": 9.2, "HISS": 9.5, "HSE06, relaxed": 9.1}, "range_in_decades": 1.1, "H's_rate_over_D's": 1.0}}}], "notes": ["1 of the lowest hops didn't hold at the full cutoff."]}], "note_on_the_runs": "A run of rough relaxations has up to four, with the time of all and the steps of the longest.", "run_times": ["rough r²SCAN relaxations of a search, in our DFT code, 11 runs (169 atoms): 58 to 444 s each on 8 vCPUs (AMD EPYC).", "rough r²SCAN bands, with their saddles and descents, in our DFT code, 44 runs (169 atoms): 111 to 2,978 s each on 8 vCPUs (AMD EPYC).", "r²SCAN saddle search and single point, in our DFT code, 6 runs (169 atoms): 239 to 1,002 s each on 8 vCPUs (AMD EPYC).", "single points in HSE06, DD-PBE0, HISS, with the search for lower states, in our DFT code, 10 runs (169 atoms): 38 to 69 s each on one H200.", "HSE06 saddle search and single point, in our DFT code, 4 runs (169 atoms): 34 to 83 s each on one H200.", "r²SCAN relaxation and single point, in our DFT code, 5 runs (169 atoms): 195 to 229 s each on 8 vCPUs (AMD EPYC).", "HSE06 relaxation and single point, in our DFT code, 5 runs (169 atoms): 22 to 39 s each on one H200.", "the whole cell's rough r²SCAN force constants, by finite differences, in our DFT code, 7 runs (169 atoms): 172 to 281 s each on one H200.", "HSE06 saddle search and single point, in our DFT code (169 atoms): 30 s on one H100."]}